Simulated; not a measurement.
{"formula": "NdHo3S6", "space_group": "P2_1/m", "property": "lattice thermal conductivity", "of": {"temperature_K": 300}, "method": {"name": "the phonons' Boltzmann equation with three-phonon, four-phonon and isotope scattering, and wave-like tunnelling between branches, on forces from r²SCAN", "program": "Our DFT code, phono3py 4.13 and FourPhonon 1.3, with our own scripts for the force constants", "known_error": "In our test of r²SCAN near 300 K on 44 crystals that are bonded in three dimensions, it lay typically 13% above single crystals' measured values and 50% above polycrystals', and one in ten was off by a factor of 2."}, "notes": ["The crystal is taken as perfectly ordered, and any mixing of its elements on one kind of site, as in a solid solution, would usually lower the conductivity, and greatly if their masses differ widely.", "The conductivity is a mean over directions, for the perfect lattice as it is at 0 K, whether or not that survives to this temperature.", "The force constants were fitted to the forces in 70 randomly displaced supercells, with Born charges found by perturbation theory in our DFT code with r²SCAN.", "The strongest bonds set the cubic forces' share, which says little of a loosely held atom.", "The carriers' medians are weighted by the heat that each mode carries, and that of the free path needn't be the product of the other two. These medians follow whichever modes still carry the heat, so more scattering can raise them.", "Branches are counted from the lowest at each wavevector.", "The phonons' mesh has 325 wavevectors, and a listed mode's share of the heat is that of all its equivalent wavevectors together. The modes nearest Γ also stand for the longer waves that the mesh misses, so their shares, and those of the lowest frequencies, depend on the mesh.", "Tunnelling between branches is in the conductivity, and is left out of the shares of the heat and of the medians.", "An element's sites are numbered in the order in which the structure lists them.", "Wavevectors q are in the reciprocal axes of the conventional cell.", "Our tests of these vibrations against measurement had no crystal with a partly filled 4f shell in the core.", "The remaining notes are on the crystal's structure and ground state.", "Nd and Ho are calculated as trivalent, with their 4f electrons held in the core, so those moments and levels are left out. Their PAW files are pslibrary's, regenerated with an added f projector that was set by agreement with VASP.", "The gap in r²SCAN is typically 20 to 30% too narrow, by our tests."], "values": {"conductivity_W_per_m_K": 3.5, "conductivity_by_axis_W_per_m_K": {"a": 2.5, "b": 4.4, "c": 3.4}, "principal_conductivities_W_per_m_K": [2.5, 3.5, 4.4], "isotopically_pure_conductivity_W_per_m_K": 3.5, "conductivity_in_100_nm_grains_W_per_m_K": 2.3, "conductivity_by_axis_within_one_100_nm_grain_W_per_m_K": {"a": 1.6, "b": 3.2, "c": 2.1}, "frequency_below_which_heat_is_carried_in_100_nm_grains_cm-1": {"50%": 58, "90%": 113}, "percent_of_heat_by_the_lowest_three_branches_in_100_nm_grains": 46, "lattice_thermal_diffusivity_mm2_per_s": 2.1, "isochoric_heat_capacity_MJ_per_m3_K": 1.64, "heat_carriers": {"median_free_path_nm": 40, "median_speed_km_per_s": 2.2, "median_lifetime_ps": 18, "percent_of_heat_capacity_that_carries_half_the_heat": 0.91}, "frequency_below_which_heat_is_carried_cm-1": {"50%": 43, "90%": 101}, "percent_of_heat_by_frequency_cm-1": {"0 to 20": 8, "20 to 40": 36, "40 to 60": 22, "60 to 80": 13, "80 to 100": 10, "100 to 120": 5, "120 to 140": 2, "over 140": 3}, "percent_of_heat_by_branch": {"1": 17, "2": 21, "3": 22, "4": 4, "5": 3, "6": 4, "7 to 60": 29}, "modes_that_carry_the_most_heat": [{"branch": 3, "at": "q = (0, 0, 1/5)", "equivalent_wavevectors": 2, "frequency_cm-1": 31, "speed_km_per_s": 4.9, "lifetime_ps": 66, "percent_of_heat": 4.6}, {"branch": 3, "at": "q = (0, 1/13, 0)", "equivalent_wavevectors": 2, "frequency_cm-1": 31, "speed_km_per_s": 4.6, "lifetime_ps": 50, "percent_of_heat": 3.5}, {"branch": 3, "at": "q = (1/5, 0, 0)", "equivalent_wavevectors": 2, "frequency_cm-1": 30, "speed_km_per_s": 4.5, "lifetime_ps": 44, "percent_of_heat": 2.7}, {"branch": 3, "at": "q = (0, 1/13, 1/5)", "equivalent_wavevectors": 4, "frequency_cm-1": 42, "speed_km_per_s": 4.4, "lifetime_ps": 26, "percent_of_heat": 2.6}, {"branch": 3, "at": "q = (1/5, 1/13, 0)", "equivalent_wavevectors": 4, "frequency_cm-1": 39, "speed_km_per_s": 4.1, "lifetime_ps": 23, "percent_of_heat": 2.0}, {"branch": 1, "at": "q = (0, 0, 1/5)", "equivalent_wavevectors": 2, "frequency_cm-1": 15, "speed_km_per_s": 2.5, "lifetime_ps": 110, "percent_of_heat": 2.0}, {"branch": 2, "at": "q = (0, 1/13, 1/5)", "equivalent_wavevectors": 4, "frequency_cm-1": 24, "speed_km_per_s": 2.6, "lifetime_ps": 55, "percent_of_heat": 1.9}, {"branch": 3, "at": "q = (1/5, 1/13, −1/5)", "equivalent_wavevectors": 4, "frequency_cm-1": 43, "speed_km_per_s": 4.2, "lifetime_ps": 20, "percent_of_heat": 1.9}], "heat_capacity_weighted_anharmonic_linewidth_percent_of_frequency": 1.8, "cubic_forces_at_classical_thermal_displacements_percent_of_harmonic": 17, "four_phonon_percent_of_heat_carrying_phonons_scattering": 5, "tunnelling_percent_of_conductivity": 6}, "structure": {"cell": {"a": 11.026, "b": 3.967, "c": 11.301, "beta": 108.79}, "sites": [["Nd", "2e", 0.0488, 0.25, 0.1946], ["Ho", "2e", 0.1614, 0.25, 0.5866], ["Ho", "2e", 0.4405, 0.25, 0.3326], ["Ho", "2e", 0.6802, 0.25, 0.0021], ["S", "2e", 0.1178, 0.25, 0.9633], ["S", "2e", 0.3949, 0.25, 0.5589], ["S", "2e", 0.4777, 0.25, 0.1118], ["S", "2e", 0.7354, 0.25, 0.7724], ["S", "2e", 0.8036, 0.25, 0.2513], ["S", "2e", 0.918, 0.25, 0.5938]], "relaxed_in": "r²SCAN", "starting_structure": "a calculated one from the Materials Project"}, "ground_state": {"method": "r²SCAN", "program": "our DFT code", "energy_above_hull_meV_per_atom": 0, "magnetic_order_without_4f_moments": "none"}, "notes_on_the_results": {"notes": ["The direction of the lowest principal value lies 2° from a.", "The conductivity would be 5% higher without four-phonon scattering, and 1% lower in the relaxation-time approximation.", "Our own correction for the longest sound waves, which phono3py's mesh samples poorly, gives 14% of the conductivity.", "The grains' walls are taken to scatter every phonon. The conductivity in grains includes 0.20 W/(m K) of tunnelling, which was calculated again with the walls' scattering added to the modes' widths. The values by axis within one grain include tunnelling.", "Tunnelling isn't calculated again for the mean values without four-phonon scattering and with one isotope of each element, but is held at 0.20 W/(m K).", "By the fitted force constants, the lowest optical mode at Γ is 42 cm⁻¹, moving the atoms mostly along b, with 79% of its kinetic energy on Ho (45% on Ho1 and 21% on Ho3) and 18% on S; and the lowest mode of the waves that double the cell, at q = (1/2, 0, 0), is 27 cm⁻¹, moving the atoms mostly along b, with 57% of its kinetic energy on Ho (51% on Ho1), 22% on Nd and 21% on S. Under 40 cm⁻¹ the fit can be off by tens of cm⁻¹, and can hide a weak instability. A mode can be low because its atoms are heavy, so these shares needn't show which atom is held most loosely.", "The 4f levels of Ho and Nd, which scatter phonons and hold heat in a real crystal, are left out.", "A separate calculation of its harmonic spectrum, by frozen waves, found no imaginary mode at its own wavevectors."]}, "run_times": {"this_property": ["Drawing of randomly displaced supercells: 2 s on 4 vCPUs (AMD EPYC).", "Our DFT code, r²SCAN single point, 74 runs: from 10 s (60 atoms, 5 k-points) to 62 s (100 atoms, 12 k-points) on 16 vCPUs (AMD EPYC), summing to 33 min.", "Our DFT code, r²SCAN DFPT permittivity and Born charges with their ground state (20 atoms, 48 k-points, 336-point k-mesh for the field's response in a reduced basis): 8.1 min on 16 vCPUs (AMD EPYC).", "phono3py and FourPhonon, phonon Boltzmann transport with three-phonon scattering and randomly sampled four-phonon processes, after a fit of force constants to given forces (20 atoms, 325 three-phonon q-points): 7.7 min on 16 vCPUs (AMD EPYC).", "Together these used 13 vCPU-hours."]}}